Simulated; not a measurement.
{"formula": "SrAl2O4", "space_group": "P6_3", "property": "point defect", "of": {"defect": "F on O's site", "site": ["O", "6c", 0.0948, 0.3677, 0.5079]}, "method": {"name": "r²SCAN supercell at one k-point, searched from several starting structures in PBEsol, corrected for its size, and set against HSE06's band edges", "program": "VASP 6.6.1, with our DFT code for the band edges and the permittivity, and pydefect 0.10.1 for the correction"}, "notes": ["The remaining notes are on the crystal's structure and ground state.", "A real form can lie above another if it is made at high pressure or temperature. DFT can also misrank two forms, as r²SCAN puts rutile above anatase, and hcp Co above bcc.", "The gap in r²SCAN is typically 20 to 30% too narrow, by our tests."], "caution": "The crystal's structure or ground state is in some doubt; see the notes after the results.", "values": {"host_band_gap_eV": 5.83, "stable_charges": [1, -1], "transition_levels": [{"charges": "+1/-1", "above_valence_band_eV": 4.96, "below_conduction_band_eV": 0.87}], "formation_energy_with_fermi_level_at_valence_band_top_eV": {"+1": -2.96, "-1": 6.95}, "formation_energy_with_fermi_level_in_mid_gap_eV": -0.04, "growth_for_these_energies": {"favours_the_defect": "most", "chemical_potentials_from_elements_at_0_K_eV": {"F": -6.21, "O": -5.54}, "in_equilibrium_with": ["solid Sr₃Al₄O₉ (structure by analogy)", "solid Sr₂Al₆O₁₁ from the Materials Project", "solid SrAl₄ from the Materials Project", "solid Sr₂Al₃O₆F (structure by analogy)"]}}, "structure": {"cell": {"a": 8.905, "c": 8.401}, "sites": [["Sr", "2a", 0, 0, 0], ["Sr", "2b", "1/3", "2/3", 0.0163], ["Sr", "2b", "1/3", "2/3", 0.478], ["Al", "6c", 0.016, 0.3391, 0.3122], ["Al", "6c", 0.0201, 0.3364, 0.7045], ["O", "6c", 0.0935, 0.5514, 0.2397], ["O", "6c", 0.0948, 0.3677, 0.5079], ["O", "6c", 0.1113, 0.231, 0.2202], ["O", "6c", 0.2081, 0.418, 0.8214]], "relaxed_in": "r²SCAN", "starting_structure": "a calculated one from the Materials Project"}, "ground_state": {"method": "r²SCAN", "program": "our DFT code", "energy_above_hull_meV_per_atom": 7, "magnetic_order": "none"}, "notes_on_the_results": {"notes": ["Charges from +1 to −1 were calculated, in a supercell of 126 atoms whose images lie 12.2 Å apart. There, at one mean-value k-point, away from Γ, VASP relaxed 13 defect structures with PBEsol, and then, with r²SCAN, the best at each charge that the defect held. A relaxation stops, often at its first step in the second functional, once it is predicted to gain under 4 meV more in the first or 8 meV in the second, and that gain is counted. One that runs out of steps may have up to 50 meV left. The size correction (after Kumagai and Oba) uses a static permittivity of 10.0 to 10.1 by axis. Of three sites it is on the one that is lowest at a charge of +1, by 0.02 and 0.15 eV in PBEsol. Its other charges were started only there, and on another site its levels may differ. Of the four sites that O has, only three were calculated.", "Aligned by the mean electrostatic potential, HSE06's valence-band top lies 0.81 eV below r²SCAN's, and its conduction-band bottom 0.21 eV above r²SCAN's, whose gap is 4.80 eV with the supercell's settings. Unless it is said below, a deep level stays put while those edges move, so its depth changes by that edge's shift.", "The level (+1/−1) takes more than one electron at once (negative U), and there the charge 0 lies 0.82 eV higher by a hydrogen-like estimate.", "At a charge of +1, it has 2 Al at 1.84 Å and 1 Sr at 2.54 Å, where O had 2 Al at 1.75 Å and 1 Sr at 2.45 Å. At a charge of −1, it has 2 Al at 1.96 to 2.69 Å and 2 Sr at 2.83 to 2.88 Å, where O had 2 Al at 1.75 Å and 2 Sr at 2.45 to 2.95 Å (of which 1 Sr is now 2.92 Å away and 2 Al are now 3.19 to 3.39 Å away), and lies 2.3 Å off the site.", "F₂ and O₂ are taken as no richer than at 1000 K and 1 bar, and all else is at 0 K. With the Fermi level less than 2.96 eV above the valence-band top its energy is below zero, so it would form until it had pushed the Fermi level back.", "At a charge of −1 it has moved so far that it is really an interstitial beside a vacancy. Only the nearest neighbours are listed, so longer bonds may be left out. HSE06 often makes so wide a gap too narrow, by a few tenths of an eV or, in the widest, by over 2 eV, so levels may lie further from one edge or both than is given, and one just inside the true gap may be missed. The edges' error also passes into the formation energies of charged states, and of those with a shallow or localised carrier.", "The remaining notes are on the crystal's structure and ground state.", "The crystal lies 7 meV per atom above another structure of this formula, a measured one (COD 2002284) in space group P2_1."], "on_the_method": {"known_error": "Twenty donors' levels were 0.15 eV from measured ones on average, but the seven deeper than 0.1 eV were 0.4 off and the worst 1.4; formation energies were 0.5 eV off for Schottky and Frenkel pairs, nearly all in halides, and a like calculation of neutral oxygen vacancies was 0.8 eV off."}}, "run_times": {"this_property": ["Our DFT code, r²SCAN single point (42 atoms, 3×3×3 k-mesh): 24 s on 4 vCPUs (AMD EPYC).", "Our DFT code, HSE06 single point (42 atoms, 3×3×3 k-mesh): 2.6 min on 16 vCPUs (AMD EPYC).", "Our DFT code, r²SCAN single point with band energies (42 atoms, 4×4×4 k-mesh, bands at 4 k-points): 15 s on 16 vCPUs (AMD EPYC).", "Our DFT code, r²SCAN DFPT Γ-point phonons, permittivity and Born charges with their ground state (42 atoms, 3×3×3 k-mesh, further k-points of its own for the field's response): 3.4 min on 16 vCPUs (AMD EPYC).", "pydefect, finite-size charge corrections, 12 runs: 2 to 3 s each on 4 vCPUs (AMD EPYC), summing to 26 s.", "Its runs, timed or not, include those on the perfect crystal, and any on an element, but not those behind its hull of competing phases."]}}